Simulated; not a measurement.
{"formula": "Mg2VPt9", "space_group": "P4/mmm", "property": "magnetocrystalline anisotropy and orbital moments", "method": {"name": "r²SCAN with spin–orbit coupling, in the projected form, by second variation, summed by tetrahedra", "program": "dft", "known_error": "On 20 ferromagnetic metals in our tests, given their measured structures and orders, it had the measured easy direction for 16 and the anisotropy constant within a factor of two for 10, but another order can reverse its sign. r²SCAN has no unique form for spins that can tilt. On 60 random magnets with small cells, in the DFT code but with smearing, older PAW data and coarser k-meshes, the spin–orbit part in its multicollinear form, which we trust less, differed from the projected form's by a median of 21%, and had the other sign for 6. In the projected form, second variation came within 10% of self-consistent runs for 56 of the 58 of those that had both."}, "notes": ["In the calculated order, spins are opposed in all of the V–V pairs at 3.91 Å and in none at 5.53 Å. The real crystal's pattern can be another.", "With so heavy an element, second variation can be a third off a self-consistent result.", "The anisotropy is for 0 K, and includes the dipolar energy. We haven't tested the orbital moments against measurements.", "The remaining notes are on the crystal's structure and ground state.", "A non-collinear magnetic order, of which none was calculated, may be lower.", "r²SCAN can give a metal moments that are too large, or that the real one lacks, and can choose the wrong order."], "caution": "The crystal's structure or ground state is in some doubt; see the notes after the results.", "values": {"anisotropy_constant_MJ_per_m3": -0.33, "anisotropy_energy_meV_per_magnetic_atom": -0.37, "easy_plane_at_right_angles_to": "c", "direction_is_clear_of_the_k_point_error": true, "orbital_moments_μB": {"spins along c": {"V": 0.042}, "spins along a": {"V": 0.064}}}, "structure": {"cell": {"a": 3.912, "c": 11.741}, "sites": [["Mg", "2g", 0, 0, 0.3351], ["V", "1a", 0, 0, 0], ["Pt", "1c", 0.5, 0.5, 0], ["Pt", "2e", 0, 0.5, 0.5], ["Pt", "2h", 0.5, 0.5, 0.3314], ["Pt", "4i", 0, 0.5, 0.1612]], "relaxed_in": "r²SCAN", "starting_structure": "a calculated one from the Alexandria database"}, "ground_state": {"method": "r²SCAN", "program": "dft", "energy_above_hull_meV_per_atom": 0, "magnetic_order": "antiferromagnetic", "kind_of_order_is_decided_in_this_method": false}, "notes_on_the_results": {"notes": ["Spin–orbit coupling is added to the collinear state by second variation. In r²SCAN the spin moments within atomic spheres are V ±1.11 μB.", "The spins lie in the plane at right angles to c. Along c they cost 0.366 meV per magnetic atom more, so K = −0.327 MJ/m³, to within about 0.036 from the k-points and how they are summed.", "In meV per magnetic atom, the energy along a less that along c is made of −0.316 from spin–orbit coupling in second variation with smearing, −0.052 from removing the smearing and +0.002 from the dipolar fields between the atoms (without a sample's shape). Half the change in each element's spin–orbit energy is Mg −0.001, V +0.103, Pt −0.591. That splits what two elements cause together equally between them, and would add up to the first part if second order were exact. Here the shares add up to −0.488, which is far from it, so they are at best a rough guide to which element causes the anisotropy.", "Orbital moments are means over a site's atoms, projected on orthogonalised (Löwdin) atomic orbitals, in second variation, and positive where parallel to the atom's spin.", "The dipolar part is summed over the spin density of the run without spin–orbit coupling. It leaves out each atom's field on itself, taking an atom to be all the points that lie nearest to it.", "In its projected form, r²SCAN sees the spin density only along the direction that is being tested, so a tilt of the spins away from that direction has no exchange field.", "By the DFT code's own check, second variation's spin–orbit part may be off even in sign, through terms of higher order in the coupling or too coarse a k-mesh.", "The finest k-mesh has 3,969 points. The directions' energies are summed on it by tetrahedra, which have no smearing but converge more slowly with the k-mesh. The density, the spin and orbital moments and the elements' shares have a Gaussian smearing of 0.1 eV. The PAW data and the cutoff, of 627 eV, are the defaults of the DFT code.", "The remaining notes are on the crystal's structure and ground state.", "The magnetic order is undecided, since the lowest states are too close to rank with confidence."]}, "run_times": {"this_property": ["r²SCAN single point (24 atoms, 147 k-points, spin-polarised): 30 s on 8 vCPUs (Intel Xeon).", "NumPy and SciPy, dipolar sum over the spin density: 12 s on 8 vCPUs (Intel Xeon).", "r²SCAN single point with force-theorem magnetic anisotropy, continued from the converged state, 2 runs (24 atoms, 147 k-points, spin-polarised): 5.4 min (1,176-point k-mesh for the non-self-consistent bands) and 14 min (3,969-point k-mesh for the non-self-consistent bands) on 8 vCPUs (Intel Xeon).", "Together these used 2.6 vCPU-hours."]}}